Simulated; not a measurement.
{"formula": "Ba2SrAs4", "space_group": "Fdd2", "property": "point defect", "of": {"defect": "N on As's site", "site": ["As", "16b", 0.0943, 0.3287, 0.9967]}, "method": {"name": "HSE06 supercell at one k-point, with the atoms held where r²SCAN+rVV10 left them after a search in PBEsol, and corrected for its size", "program": "VASP 6.6.1, with our DFT code for the band gap and the permittivities, and pydefect 0.10.1 for the correction"}, "notes": ["Charges from +2 to −2 were calculated, in a supercell of 56 atoms whose images lie 12.2 Å apart. There, at one mean-value k-point, away from Γ, VASP relaxed 17 defect structures with PBEsol, and then, with r²SCAN+rVV10, the best at each charge that the defect held. A relaxation stops, often at its first step in the second functional, once it is predicted to gain under 4 meV more in the first or 8 meV in the second, and that gain is counted. One that runs out of steps may have up to 50 meV left. The size correction (after Kumagai and Oba) uses a static permittivity of 13.5 to 18.7 by axis. Of two sites it is on the one that is lowest at a charge of 0, by 0.65 eV in PBEsol. Its other charges were started only there, and on another site its levels may differ.", "An electron that might trap itself beside it wasn't sought. Only the nearest neighbours are listed, so longer bonds may be left out."], "caution": "The crystal's structure or ground state is in some doubt; see the notes after the results.", "values": {"host_band_gap_eV": 1.18, "stable_charges": [1, 0], "transition_levels": [{"charges": "+1/0", "above_valence_band_eV": 0.33, "below_conduction_band_eV": 0.85}]}, "structure": {"cell": {"a": 15.409, "b": 18.753, "c": 6.078}, "sites": [["Ba", "16b", -0.0008, 0.168, 0], ["Sr", "8a", 0, 0, 0.5172], ["As", "16b", 0.0819, 0, 0.0145], ["As", "16b", 0.0943, 0.3287, 0.9967]], "relaxed_in": "r²SCAN+rVV10", "starting_structure": "a calculated one, made by putting other elements into a structure from the Materials Project or the Crystallography Open Database and relaxing it with the learned potential PET-OMat"}, "ground_state": {"method": "r²SCAN+rVV10", "program": "our DFT code", "energy_above_hull_meV_per_atom": 7, "magnetic_order": "none"}, "notes_on_the_results": {"notes": ["VASP then ran HSE06 on four of the defect's structures and on the perfect cell, with the atoms held. Those are the states that were stable in r²SCAN or might become so, and the hybrid hasn't tested any other charge. The valence-band top is the perfect cell's highest level, moved by r²SCAN's step from its k-point to the true top, and the gap of 1.2 eV is HSE06's by our DFT code.", "As the Fermi level rises through the gap, the defect's charge goes from +1 to 0. (+1/0) lies 0.33 eV above the valence-band top and 0.85 eV below the conduction-band bottom. No negative state was found to be stable in the gap.", "Counting from the valence-band top, the study from r²SCAN+rVV10's energies, in the same gap, has (+1/0) at 0.29 eV.", "At a charge of 0, it has 1 As at 1.87 Å, where As had 1 As at 2.47 Å, and lies 0.8 Å off the site. At a charge of +1, with one unpaired electron and 61% of the atoms' spin on one N, it has 1 As at 1.80 Å, where As had 1 As at 2.47 Å, and lies 0.9 Å off the site.", "The remaining notes are on the crystal's structure and ground state.", "At its size, the gap in r²SCAN+rVV10 is typically 20 to 40% too narrow, by our tests, and can be under half the real one."], "on_the_method": {"known_error": "This sort of defect wasn't checked systematically, but donors' levels deeper than 0.1 eV were 0.3 eV from measured ones on average, and anion vacancies' 0.5 eV."}}, "run_times": {"this_property": ["Our DFT code, r²SCAN single point, 2 runs (14 atoms): 17 s (24 k-points) and 42 s (96 k-points) on 4 vCPUs (AMD EPYC).", "Our DFT code, r²SCAN single point with band energies (14 atoms, 48 k-points, bands at 88 k-points): 30 s on 16 vCPUs (AMD EPYC).", "Our DFT code, r²SCAN single point with band energies (14 atoms, 48 k-points, bands at 4 k-points): 28 s on 4 vCPUs (AMD EPYC).", "Our DFT code, HSE06 single point with band energies (14 atoms, 45 k-points, bands at 2 k-points): 4.7 min on 16 vCPUs (AMD EPYC).", "Our DFT code, r²SCAN single point with band energies (14 atoms, 75 k-points, bands at 4 k-points): 45 s on 4 vCPUs (Intel Xeon).", "Our DFT code, r²SCAN DFPT Γ-point phonons, permittivity and Born charges with their ground state (14 atoms, 48 k-points, further k-points of its own for the field's response): 2.4 min on 16 vCPUs (AMD EPYC).", "pydefect, finite-size charge corrections, 34 runs: 1 to 4 s each on 4 vCPUs (AMD EPYC), summing to 84 s.", "Its runs, timed or not, include those on the perfect crystal, and the semilocal search for the defect's structures."]}}